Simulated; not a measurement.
{"property": "formation energy and charge levels of a defect in a 2D semiconductor or insulator", "host": "monolayer MoSe₂ (2H)", "formula": "MoSe2", "defect": "an adatom of Ag", "symbol": "Ag_ad", "series": ["Adatoms on monolayer MoSe₂, with what is put in changing", "Monolayers with Ag as an adatom, with the host changing"], "method": "Plane-wave PAW DFT in our DFT code, on a free-standing monolayer that repeats only in its plane, with no symmetry and no vibrations. r²SCAN+rVV10 made 82 rough relaxations in a cell of 48 sites at one k-point, from different sites, remade bonds, random moves and net spins, and from the lowest neutral shapes among 120 relaxations in the learned potential PET-MAD and in another. r²SCAN+rVV10 relaxed the lowest few at each charge in the main cell of 108 sites at Γ, and HSE06, which has no dispersion here, relaxed the lowest few of those, and each charge's shape at the next. r²SCAN+rVV10 also tried HSE06's lowest. rev-vdW-DF2 relaxed only r²SCAN+rVV10's lowest, or failing that HSE06's. Each of these three functionals has its own lattice, which is held. Forces were brought under 0.025 eV/Å. The charges from −2 to +2 were tried. The screened hybrid is a single point on HSE06's structure. It is r²SCAN with a share of exact exchange that follows the sheet's calculated screening, from 6% at short range to 100% at long range. Spin–orbit coupling is only in the values that name it, which are single points with any moment along the normal. Each listed charge's lowest state in the main cell was tested by our DFT code's search for lower electronic states. A charged cell is corrected to a lone defect by our own form of the dielectric-slab correction (after Komsa and others, Phys. Rev. X 4, 031044), with r²SCAN+rVV10's static polarisabilities and the far atoms' potentials.", "lab_check_and_known_error": "This kind missed its lab check for levels, sites and ionisation energies, and passed it for the type of doping. The levels were measured by tunnelling in Mo and W dichalcogenides on substrates, while these sheets are free, and are themselves uncertain by 0.1 to 0.35 eV. With spin–orbit shifts added, HSE06's one-electron levels missed 21 measured depths by 0.30 eV on average (14% of the gap, against a mark of 10%), mostly by being shallower, and ordered 87% of clearly different pairs rightly. Its charge transition levels missed 12 by 0.29 eV (15%), the screened hybrid's by 0.27 (14%), and both ordered only 55% rightly. HSE06 had the measured type of doping in 24 of 26 cases, and the site, shape or spin in 10 of 14, some of them measured on thicker crystals, and two hosts' ionisation energies missed by 3% on average. Before doubtful measurements were set aside those were 25 of 29, 10 of 15 and, for three hosts, 6%. No formation energy was checked against a measurement. In r²SCAN+rVV10, and mostly in Mo and W dichalcogenides, a cell about twice as large moved formation energies and levels by 0.02 eV on average (under 1% of the mean energy or gap), though a shallow carrier's can move by 0.2. In that functional VASP repeated 49 formation energies to 0.02 eV on average (0.7% of their mean size), and 99 levels to under 0.01 eV (0.3% of the gap). In 59 cases from across this kind, a search with three times the starts found an HSE06 state that was over 0.1 eV lower (4% of a typical gap) at 10 of 195 charges, by up to 0.85 eV, though at none in a Mo or W dichalcogenide.", "definitions": "A defect counts as named while its guests stay near their sites and no other atom leaves its own by most of a bond. Other defects of the same atoms, such as swaps, weren't searched in full. Charge transition levels are thermodynamic, between the lowest shapes and spins found at each charge, and include the weakly screened energy of charging a sheet in vacuum. Of the band gaps, only the screened hybrid's and G₀W₀'s have that energy too, so a level just beyond another method's edge (a negative depth) can be inside a free sheet's gap. The screened hybrid's depths can be a few tenths of an eV too large, as its gap is mostly wider than G₀W₀'s and lacks spin–orbit coupling. A substrate or a dielectric would narrow the gap, and make donors and acceptors shallower. A carrier spreads over the cell if its mean weight on the outer half of the atoms is over 60% of that on all. A charge that is only such a carrier isn't counted, and a method that doesn't hold a charge has no value for its levels. A defect that is positive at mid-gap acts as a donor, and one that is negative as an acceptor, while a neutral one may still be a deep trap. There two charges are given where a level lies within 0.1 eV, and a neutral defect's spread carrier counts as given up. The screening length is 2π times the in-plane polarisability. One-electron levels are Kohn–Sham eigenvalues above that method's valence band, aligned by the far atoms with no charge correction. They're among the ten bands on either side of the last filled one, less those that spread over the cell. Without spin or spin–orbit coupling each holds two electrons. HSE06's solid reservoirs have r²SCAN+rVV10's cells, which are scaled to its own minimum unless they hold layers, chains or molecules. In a limit that is rich in one of the host's elements, the monolayer sets the other's, and no further compound is considered. A method in which the monolayer is unstable against its elements has no such limits. Heights count from the bent sheet, and nearest atoms are in Å from the defect's middle, with z along the normal. Moments are Hirshfeld's. A small v is a vacancy.", "notes": ["At the charge +2, r²SCAN+rVV10 didn't hold a further hole at the defect.", "At the charge -2, r²SCAN+rVV10 didn't hold a further electron at the defect.", "In the screened hybrid the charge -1 is stable over less than 0.15 eV, which is within the method's error."], "host_values": {"lattice_constants_Å": {"HSE06": [3.281], "r²SCAN+rVV10": [3.304], "rev-vdW-DF2": [3.304]}, "bonds_in_HSE06_Å": {"Mo–Se": [2.51]}, "band_gap_eV": {"HSE06": 1.98, "screened hybrid": 2.44, "r²SCAN+rVV10": 1.57, "rev-vdW-DF2": 1.49, "r²SCAN+rVV10 with spin–orbit coupling": 1.46, "G₀W₀ from r²SCAN, on HSE06's structure": 2.18}, "valence_band_from_the_vacuum_eV": {"HSE06": -5.72, "screened hybrid": -5.99, "r²SCAN+rVV10": -5.58, "rev-vdW-DF2": -5.53, "r²SCAN+rVV10 with spin–orbit coupling": -5.48}, "static_screening_length_in_r²SCAN+rVV10_Å": 49.5, "carriers_trapped_by_the_perfect_sheet": {"about": "In the same cells and methods, the sheet with no defect was searched for a pair of holes or of electrons that traps itself, from joined atoms and broken bonds, and in HSE06 for a single carrier, from a few distortions. A positive depth means that they are lower trapped than in the band, and a negative one that the state is metastable. No barrier to trapping was calculated, and none of this was checked against a measurement.", "states": [{"carriers": "an electron", "structure_in_HSE06": "No bond is made or broken. The largest moment is 0.53 μB, on Mo.", "transition": "(0/-1)", "below_the_conduction_band_eV": {"HSE06": -0.29, "screened hybrid": -0.07}}]}, "formation_energy_eV_per_formula_unit": {"HSE06": -2.31, "r²SCAN+rVV10": -2.05, "rev-vdW-DF2": -1.85}}, "formation_energy_when_neutral_eV": {"from fcc Ag": {"HSE06": 2.01, "r²SCAN+rVV10": 2.32, "rev-vdW-DF2": 2.06}}, "energy_released_as_the_free_neutral_atom_joins_the_sheet_eV": {"HSE06": 0.37, "r²SCAN+rVV10": 0.85, "rev-vdW-DF2": 0.7}, "charge_with_the_Fermi_level_at_mid_gap": {"HSE06": "+1 or 0", "screened hybrid": "+1 or 0", "r²SCAN+rVV10": "+1 or 0", "rev-vdW-DF2": "0"}, "charges_stable_within_the_gap": {"HSE06": [1, 0], "screened hybrid": [1, 0, -1]}, "charge_transition_levels": [{"transition": "(+1/0)", "from_the_vacuum_eV": {"HSE06": -4.77, "screened hybrid": -4.83, "r²SCAN+rVV10": -4.87, "rev-vdW-DF2": -5.07, "r²SCAN+rVV10 with spin–orbit coupling": -4.87}, "above_the_valence_band_eV": {"HSE06": 0.95, "screened hybrid": 1.15, "r²SCAN+rVV10": 0.71, "rev-vdW-DF2": 0.47, "r²SCAN+rVV10 with spin–orbit coupling": 0.61}, "below_the_conduction_band_eV": {"HSE06": 1.02, "screened hybrid": 1.28, "r²SCAN+rVV10": 0.86, "rev-vdW-DF2": 1.03, "r²SCAN+rVV10 with spin–orbit coupling": 0.85}}, {"transition": "(0/-1)", "from_the_vacuum_eV": {"HSE06": -3.61, "screened hybrid": -3.68, "r²SCAN+rVV10": -3.79, "rev-vdW-DF2": -4.0, "r²SCAN+rVV10 with spin–orbit coupling": -3.78}, "above_the_valence_band_eV": {"HSE06": 2.11, "screened hybrid": 2.3, "r²SCAN+rVV10": 1.79, "rev-vdW-DF2": 1.54, "r²SCAN+rVV10 with spin–orbit coupling": 1.7}, "below_the_conduction_band_eV": {"HSE06": -0.14, "screened hybrid": 0.13, "r²SCAN+rVV10": -0.22, "rev-vdW-DF2": -0.04, "r²SCAN+rVV10 with spin–orbit coupling": -0.24}, "notes_on_the_results": {"caution": ["In HSE06 the perfect sheet's own level for trapped electrons is deeper than this one or within 0.2 eV of it, so in this step the defect holds them little better, if at all."]}}], "agreement_of_the_methods": "HSE06, r²SCAN+rVV10 and rev-vdW-DF2 agree on the sign of the formation energy from the elements, and span 0.31 eV, or 13% of the largest. HSE06, screened hybrid, r²SCAN+rVV10 and rev-vdW-DF2 agree on its charge at mid-gap, though a level lies close to there. From the vacuum, the 4 functionals' (+1/0) levels span 0.30 eV, or 15% of HSE06's gap. From the vacuum, the 4 functionals' (0/-1) levels span 0.39 eV, or 20% of HSE06's gap.", "states": [{"charge": 1, "method": "HSE06", "net_spin_μB": 0, "structure": "One Ag lies 2.01 Å beyond the sheet's outer plane of atoms, in a hollow, with 3 Se at 2.77 Å.", "Bader_charges_e": ["Ag +0.54"], "one_electron_levels_in_the_gap_eV": {"HSE06": ["1.40: empty, 42% on Ag, 30% on Mo, 28% on Se"], "r²SCAN+rVV10 with spin–orbit coupling": ["0.95 (×2): empty"]}, "charge_correction_eV": 0.88, "nearest_atoms": ["Ag 0.00 0.00 3.67", "Se 1.64 0.95 1.65", "Se -0.01 -1.89 1.65", "Se -1.65 0.95 1.65", "Mo 1.64 -0.95 0.01", "Mo -0.01 1.91 0.01", "Mo -1.65 -0.95 0.01"], "next_states_found": [{"higher_by_eV": {"HSE06": 0.01}, "net_spin_μB": 0, "structure": "One Ag lies 1.95 Å beyond the sheet's outer plane of atoms, in line with a site of Mo along the normal, with 3 Se at 2.74 Å."}]}, {"charge": 0, "method": "HSE06", "net_spin_μB": 1, "structure": "One Ag lies 2.22 Å beyond the sheet's outer plane of atoms, in a hollow, with 3 Se at 2.91 Å.", "largest_moments_μB": ["Ag 0.48", "Mo 0.11", "Mo 0.11", "Mo 0.11"], "Bader_charges_e": ["Ag +0.18"], "one_electron_levels_in_the_gap_eV": {"HSE06": ["1.24: up, filled, 46% on Ag, 28% on Mo, 26% on Se", "1.89: down, empty, 40% on Mo, 33% on Se, 27% on Ag"], "r²SCAN+rVV10 with spin–orbit coupling": ["1.00: filled", "1.38: empty"]}, "nearest_atoms": ["Ag 0.00 0.00 3.89", "Se 1.64 0.95 1.68", "Se 0.00 -1.89 1.68", "Se -1.64 0.95 1.68", "Mo 1.64 -0.95 0.02", "Mo 0.00 1.89 0.02", "Mo -1.64 -0.95 0.02", "Se 3.29 -1.90 1.66"], "next_states_found": [{"higher_by_eV": {"HSE06": 0.04}, "net_spin_μB": 1, "structure": "One Ag lies 2.21 Å beyond the sheet's outer plane of atoms, in line with a site of Mo along the normal, with 3 Se at 2.91 Å."}]}, {"charge": -1, "method": "HSE06", "net_spin_μB": 0, "structure": "One Ag lies 2.25 Å beyond the sheet's outer plane of atoms, in a hollow, with 3 Se at 2.90 Å.", "Bader_charges_e": ["Ag -0.03"], "one_electron_levels_in_the_gap_eV": {"HSE06": ["1.61: filled, 36% on Mo, 34% on Ag, 30% on Se"], "r²SCAN+rVV10 with spin–orbit coupling": ["1.30 (×2): filled"]}, "charge_correction_eV": 0.75, "nearest_atoms": ["Ag 0.00 0.00 3.93", "Se 1.63 0.94 1.73", "Se 0.00 -1.88 1.73", "Se -1.63 0.94 1.73", "Mo 1.63 -0.94 0.05", "Mo 0.00 1.88 0.05", "Mo -1.63 -0.94 0.05"], "next_states_found": [{"higher_by_eV": {"HSE06": 0.1}, "net_spin_μB": 0, "structure": "One Ag lies 2.27 Å beyond the sheet's outer plane of atoms, in line with a site of Mo along the normal, with 3 Se at 2.92 Å."}]}], "lowest_neutral_shapes_of_the_search": [{"method": "r²SCAN+rVV10, roughly, in the small cell", "above_the_lowest_eV": 0.0, "net_spin_μB": 1, "structure": "One Ag lies 2.08 Å beyond the sheet's outer plane of atoms, in a hollow, with 3 Se at 2.81 Å."}, {"method": "r²SCAN+rVV10, roughly, in the small cell", "above_the_lowest_eV": 0.05, "net_spin_μB": 1, "structure": "One Ag lies 2.06 Å beyond the sheet's outer plane of atoms, in line with a site of Mo along the normal, with 3 Se at 2.80 Å."}], "run_times": ["r²SCAN+rVV10 single point in our DFT code (48 atoms): 16 s on 4 vCPUs (AMD EPYC).", "r²SCAN+rVV10 rough relaxations of the search, up to eight in turn, in our DFT code, 15 runs (49 atoms): 237 to 8,149 s each on 4 vCPUs (AMD EPYC, Intel Xeon).", "relaxations with a learned potential, and not DFT (49 atoms): 5 s on one shared H100.", "relaxations with the learned potential PET-MAD, and not DFT (49 atoms): 133 s on 16 vCPUs (AMD EPYC).", "r²SCAN+rVV10 single point in our DFT code, 5 runs (108 to 109 atoms): 34 to 93 s each on 16 vCPUs (AMD EPYC, Intel Xeon).", "r²SCAN+rVV10 relaxation in our DFT code, 10 runs (109 atoms): 72 to 286 s each on 16 vCPUs (AMD EPYC, Intel Xeon).", "HSE06 single point in our DFT code (108 atoms): 18 s on one H200.", "HSE06 relaxation in our DFT code, 8 runs (109 atoms): 13 to 23 s each on one H200.", "HSE06 search for a lower electronic state in our DFT code, 3 runs (109 atoms): 42 to 65 s each on one H200.", "HSE06 search for a lower electronic state in our DFT code, 2 runs (109 atoms): 2,695 to 4,174 s each on 16 vCPUs (Intel Xeon).", "r²SCAN+rVV10 search for a lower electronic state in our DFT code, 5 runs (109 atoms): 300 to 767 s each on 16 vCPUs (AMD EPYC, Intel Xeon).", "screened hybrid single point in our DFT code (108 atoms): 23 s on one H200.", "screened hybrid single point with a search for a lower electronic state in our DFT code, 3 runs (109 atoms): 41 to 99 s each on one H200.", "rev-vdW-DF2 single point in our DFT code (108 atoms): 30 s on 16 vCPUs (AMD EPYC).", "rev-vdW-DF2 relaxation with a search for a lower electronic state in our DFT code, 3 runs (109 atoms): 63 to 243 s each on 16 vCPUs (AMD EPYC, Intel Xeon).", "r²SCAN+rVV10 spin–orbit single point in our DFT code (108 atoms): 14 s on one H200.", "r²SCAN+rVV10 spin–orbit single point with a search for a lower electronic state in our DFT code, 3 runs (109 atoms): 19 to 44 s each on one H200."]}